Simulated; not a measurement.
{"title": "A matched pair for the selective deposition of HfO₂: HfCl₄, with SiPh(OMe)₃ as the inhibitor, on Cu(111) and on HfO₂", "precursor": "HfCl₄ [hafnium tetrachloride]", "inhibitor": "SiPh(OMe)₃ [trimethoxy(phenyl)silane]", "co-reactant": "H₂O [water]", "series": ["Selective deposition: HfCl₄ [hafnium tetrachloride], after each inhibitor, on two surfaces. The first is bare Cu(111), and the second is amorphous HfO₂ with 6.7 OH per nm²"], "method": "Plane-wave PAW DFT, on periodic slabs. Learned potentials quenched any glass and proposed the poses and paths, and r²SCAN+rVV10 refined the lowest, so it gives the structures, bond lengths and charges. The other functionals' energies are single points on those structures, with hybrids only where the slab has a gap. A lower pose or path may exist, and only a few sorts of first reaction were searched. On a layer those were up to three sorts at what is left of the surface, and one attack on the inhibitor.", "known_errors": "Such calculations failed our test of whether they predict a measured selectivity. A kinetic rule, which we fixed beforehand, turned their energies into a call of growth on one surface, on the other, or with no selectivity. It was right for 22 of 50 published cases (44%), where always saying “no selectivity” is right for 25. Of the 25 selective cases it got 6 and had 3 backwards, and it called 9 of the other 25 selective. Where all the functionals agreed it was right for 19 of 38. On 24 further cases it got 11, as does that same guess. This tests the slabs, the energies and that rule together, and says nothing of any one energy's accuracy. The simpler comparisons of rates that are given here weren't tested themselves, and neither they nor the methods' agreement should be read as a forecast of whether or where a film grows. Each surface is one small, ideal patch, which is taken to stay as it is. A rate is that of the most reactive site that was found, however scarce, so a face with few such sites can seem as reactive as one with many. Steps, grain boundaries, dirt, later reactions, the precursor's decomposition in the gas and the growth of nuclei are left out, so a ratio of first steps' rates isn't a film's selectivity. This method's transition states missed our check against measurements: r²SCAN+rVV10 put 18 of 19, mostly of small molecules on silicon and metals, lower against the gas than experiments do, and was off by 0.38 eV on average (76% of their mean size, or 3.7 decades in a rate at 250 °C), and rev-vdW-DF2 by 0.30 eV (59%). A second check judged r²SCAN+rVV10's mean errors by pass marks that we fixed beforehand. Its measurements are mostly of small molecules, and its desorptions mostly of weakly bound ones, near 200 K. The 55 free-energy barriers to desorption from metals were 22% off, mostly too high, which passes, but is no better than guessing one value for all (rev-vdW-DF2 was 30% off, mostly too low, and misses). Without Au and Ag r²SCAN+rVV10's error is 32%, which would miss. The 31 on bare oxides and graphite were 18% off, which passes (rev-vdW-DF2 was 29% off, and misses). The 20 prefactors of desorption were 1.5 decades off, mostly too high, which only just passes, but is no better than guessing one value for all. The 16 free-energy barriers to a first reaction on metals were 26% off, mostly too low, which misses (rev-vdW-DF2 was 26% off, mostly too low, and misses). The 14 free-energy barriers to a layer's decomposition on metals were 51% off, mostly too high, which misses, and is no better than guessing one value for all (rev-vdW-DF2 was 50% off, and misses). The worst was four times too high, in a perfect layer that left its fragments no free site, and 3 more layers gave no value. The 10 chances that a precursor reacts at a collision were 4.2 decades off, too high in 8, which misses, and is no better than guessing one value for all (rev-vdW-DF2 was 4.0 decades off, too high in 8, and misses). About half of those references are our estimates from the dose that saturates a face, whereas the calculation is for its best site. The 12 chances that H₂ or CH₄ reacts at a collision with a metal were 1.6 decades off, too high in 12, which passes (rev-vdW-DF2 was 1.0 decades off, too high in 10, and passes). The 43 full layers' densities were 27% off, which misses. On metals the outcome was right for 42 of 43 molecules that react on heating, and 18 of 27 that leave whole, which misses. Another 5 of its slowest cases hadn't ended. No rate was checked for a precursor of Mo, Ru or Hf, on a native oxide, or for any precursor on a layer.", "definitions": "Energies are electronic ones, in eV, with no zero-point term. A binding energy, a top and a reaction energy count from the surface and the molecule apart, and are negative where they lie lower. A reaction's top is its highest saddle, or what stands in for one, and its products may lie higher still. Its barrier is that top above the whole molecule's bound state, as it's given. No barrier was searched between that state and the gas or a path's start, so the desorption barrier is taken as the binding's size. A reaction's values are those of the site where its path was followed, and its product may lie lower at another. A table of the fastest reaction's rates takes each method's own fastest at each temperature. Where an earlier saddle is given, though, it does lie between the gas and the bound state, and the top is the highest after it. But on a layer each reaction's way in from the gas was followed too, and gives the top where it's the harder step. A layer's loss counts from the intact layer, with any co-reactant apart. It's that of one of the better-held molecules, so a weaker one may go sooner, and the last ones later. A method that has no value for it is given r²SCAN+rVV10's in the fates. Those and the uptakes are a freshly dosed layer's, before any co-reactant. A star marks what is bound to the surface, and ·H a molecule or ligand that has taken up a hydrogen.", "rates": {"about": "Rates are by transition-state theory, from each named method's energies on r²SCAN+rVV10's structures, with a value for each temperature. The spread is the range of the methods' logarithms. rev-vdW-DF2 and optB88-vdW are close kin, so their agreement shows little. Gases are ideal, with their translation, rigid rotation, symmetry number and spin. Calculated vibrations are r²SCAN+rVV10's harmonic ones, of the whole molecule and of the surface's light atoms that it engages. A small imaginary one counts as real, and any under 50 cm⁻¹ is raised to that. Vibrations from the clean face are r²SCAN+rVV10's harmonic ones for the same sort of state without the inhibitor, so they leave out any entropy that crowding takes. Estimated vibrations come from a rule of ours, which turns a gas's rigid motions into soft vibrations and is fitted to calculated ones, so their prefactors are only typical ones. On 919 calculated states, most of them outside that fit, it misses the free energy's thermal part by 12% on average (about 13-fold in a rate at 280 °C), and by far more with bulky ligands, so it's shifted to match a like calculated state where there is one. Every site is taken to cover 0.2 nm², to match the calculated one, to ignore its neighbours and to trap each molecule that strikes it while it's empty. Desorption follows from that by detailed balance. Where an earlier saddle lies between the gas and the bound molecule, desorption has to cross that too. “At once” marks a constant over kT/h, about 10¹³ s⁻¹, where this theory fails and no spread is given. A reaction's rate is how fast an unreacted site is converted for good, if that were its only reaction. A product can fall back until its by-product leaves, or until a further step uses it up, which is assumed to take a second. Only the time that a site spends unreacted is counted, so a rate can exceed that step's. A layer's group that leaves as a molecule counts as lost only once it's in the gas. An H atom that splits off an arriving molecule on a metal is assumed not to return. The rate includes the wait for a molecule, so it can't exceed the collisions, and methods that all reach that limit may still differ on the barrier. Tunnelling, other conformers and a weakly bound molecule's free gliding are left out, so the spread isn't the whole error. These are single steps on an ideal face, and not rates of growth.", "celsius": [150, 250, 350], "pressures_Pa": {"precursor": 10, "inhibitor": 100, "co-reactant": 100}}, "surfaces": {"Cu(111)": {"is": "bare Cu(111)", "work_function_eV": {"r²SCAN+rVV10": 4.93}}, "HfO₂": {"is": "amorphous HfO₂ with 6.7 OH per nm²", "note": "This is one patch of 1.2 nm² of one glass, whose sites differ from each other and from other patches'.", "slab's_band_edges_from_the_vacuum_eV": {"r²SCAN+rVV10": {"highest_filled": -5.69, "lowest_empty": -1.4}, "HSE06-D3(BJ)": {"highest_filled": -6.39, "lowest_empty": -1.07}}}}, "precursor_on_the_clean_surfaces": {"Cu(111)": {"cell": "0.88 nm², 64 atoms before the gas, 4×4 k-points and 510 eV", "whole_molecule": {"held_by": "4 bonds between its Hf and the face's Cu and 3 bonds between its Cl and the face's Cu", "shortest_distances_Å": {"its Hf to the face's Cu": 2.51, "its Cl to the face's Cu": 2.43}, "its_most_stretched_bond": "Hf–Cl, by 8%", "bader_charge_of_the_bound_molecule_e": -0.3, "binding_energy_eV": {"r²SCAN+rVV10": -1.24, "rev-vdW-DF2": -0.72, "optB88-vdW": -0.78, "spread": "0.52 eV (42%)"}, "vibrations": "calculated", "desorption": {"log10_prefactor_per_second_at_250_C": 16.5, "log10_rate_constant_per_second": {"r²SCAN+rVV10": [3.0, 5.6, 7.4], "rev-vdW-DF2": [9.2, 10.6, 11.6], "optB88-vdW": [8.5, 10.1, 11.1], "spread": [6.2, 5.0]}}}, "fastest_reaction_by_r²SCAN+rVV10_at_250_C": {"equation": "HfCl₄ → HfCl₃* + Cl*", "doubts": ["Some of these results are doubtful; see the notes after them."], "sort": "scission of its Hf–Cl bond", "lengths_at_its_top_Å": {"Hf–Cl, parting": 2.95}, "bader_charge_of_the_gas's_atoms_at_its_end_e": -0.21, "barrier_eV": {"r²SCAN+rVV10": 0.13, "rev-vdW-DF2": 0.08, "optB88-vdW": 0.08, "spread": "0.05 eV (38%)"}, "top_eV": {"r²SCAN+rVV10": -1.11, "rev-vdW-DF2": -0.64, "optB88-vdW": -0.7, "spread": "0.47 eV (42%)"}, "reaction_energy_eV": {"r²SCAN+rVV10": -1.19, "rev-vdW-DF2": -0.71, "optB88-vdW": -0.77, "spread": "0.48 eV (40%)"}, "vibrations": "calculated", "log10_prefactor_per_second_at_250_C": 12.8, "notes_on_the_results": {"doubts": ["By r²SCAN+rVV10 at 250 °C its product mostly falls back, so its rate rests on the assumed further step, and would be higher if that is quicker, as when its parts move apart on the metal or one of them desorbs."]}}, "log10_rate_of_the_fastest_reaction_per_site_per_second": {"r²SCAN+rVV10": [0.0, -1.4, -3.1], "rev-vdW-DF2": [-4.6, -6.1, -7.0], "optB88-vdW": [-3.9, -5.5, -6.5], "spread": [4.6, 4.7, 3.9]}}, "HfO₂": {"cell": "1.19 nm², 105 atoms before the gas, 1×1 k-points and 540 eV", "whole_molecule": {"held_by": "2 bonds between its Hf and the face's O, 1 bond between its Cl and the face's Hf and 2 hydrogen bonds between its Cl and the face's H", "shortest_distances_Å": {"its Hf to the face's O": 2.13, "its Cl to the face's Hf": 2.75, "its Cl to the face's H": 2.24}, "its_most_stretched_bond": "Hf–Cl, by 9%", "bader_charge_of_the_bound_molecule_e": -0.12, "binding_energy_eV": {"r²SCAN+rVV10": -2.85, "rev-vdW-DF2": -2.36, "optB88-vdW": -2.59, "HSE06-D3(BJ)": -3.03, "ωB97M-V": -3.01, "spread": "0.67 eV (24%)"}, "vibrations": "calculated", "desorption": {"log10_prefactor_per_second_at_250_C": 17.6, "log10_rate_constant_per_second": {"r²SCAN+rVV10": [-15.0, -8.7, -4.5], "rev-vdW-DF2": [-9.2, -4.1, -0.6], "optB88-vdW": [-11.9, -6.3, -2.5], "HSE06-D3(BJ)": [-17.2, -10.5, -6.0], "ωB97M-V": [-16.9, -10.3, -5.9], "spread": [8.0, 6.4, 5.4]}}}, "fastest_reaction_by_r²SCAN+rVV10_at_250_C": {"equation": "O–H* + HfCl₄ → O–HfCl₃* + HCl", "sort": "exchange of its Cl with the face's O–H", "lengths_at_its_top_Å": {"O–H, parting": 1.39, "H–Cl, forming": 1.43, "Hf–O, forming": 1.88}, "barrier_eV": {"r²SCAN+rVV10": 1.2, "rev-vdW-DF2": 1.05, "optB88-vdW": 1.1, "HSE06-D3(BJ)": 1.26, "ωB97M-V": 1.41, "spread": "0.36 eV (30%)"}, "top_eV": {"r²SCAN+rVV10": -1.64, "rev-vdW-DF2": -1.31, "optB88-vdW": -1.49, "HSE06-D3(BJ)": -1.77, "ωB97M-V": -1.6, "spread": "0.46 eV (28%)"}, "reaction_energy_with_the_by_product_in_the_gas_eV": {"r²SCAN+rVV10": -1.53, "rev-vdW-DF2": -1.23, "optB88-vdW": -1.38, "HSE06-D3(BJ)": -1.68, "ωB97M-V": -1.65, "spread": "0.45 eV (29%)"}, "desorption_barrier_of_the_by_product_eV": {"r²SCAN+rVV10": 0.39, "rev-vdW-DF2": 0.37, "optB88-vdW": 0.41, "HSE06-D3(BJ)": 0.42, "ωB97M-V": 0.34, "spread": "0.08 eV (21%)"}, "vibrations": "calculated", "log10_prefactor_per_second_at_250_C": 12.5}, "log10_rate_of_the_fastest_reaction_per_site_per_second": {"r²SCAN+rVV10": [-0.6, 1.9, 3.5], "rev-vdW-DF2": [1.3, 3.3, 4.0], "optB88-vdW": [0.7, 2.9, 3.9], "HSE06-D3(BJ)": [-1.3, 1.3, 3.1], "ωB97M-V": [-1.5, 0.0, 2.0], "spread": [2.8, 3.3, 2.0]}, "other_reactions": [{"equation": "HfCl₄ → HfCl₃* + Cl*", "r²SCAN+rVV10": {"top_eV": -2.27, "reaction_energy_eV": -2.65}, "notes_on_the_results": {"doubts": ["At 250 °C its product mostly falls back."]}}]}}, "inhibitor_on_the_clean_surfaces": {"Cu(111)": {"cell": "1.48 nm², 108 atoms before the gas, 3×3 k-points and 540 eV", "whole_molecule": {"held_by": "3 bonds between its C and the face's Cu", "shortest_distances_Å": {"its C to the face's Cu": 2.2}, "bader_charge_of_the_bound_molecule_e": -0.25, "binding_energy_eV": {"r²SCAN+rVV10": -1.53, "rev-vdW-DF2": -0.85, "optB88-vdW": -0.89, "spread": "0.68 eV (44%)"}, "vibrations": "calculated", "desorption": {"log10_prefactor_per_second_at_250_C": 19.3, "log10_rate_constant_per_second": {"r²SCAN+rVV10": [1.6, 5.0, 7.3], "rev-vdW-DF2": [9.7, 11.5, 12.8], "optB88-vdW": [9.2, 11.2, 12.4], "spread": [8.1, 6.5, 5.5]}}}, "fastest_reaction_by_r²SCAN+rVV10_at_250_C": {"equation": "SiPh(OMe)₃ → C₉H₁₃O₃Si* + H*, by C–H scission", "doubts": ["Some of these results are doubtful; see the notes after them."], "sort": "scission of one of its C–H bonds", "lengths_at_its_top_Å": {"C–H, parting": 1.68}, "bader_charge_of_the_gas's_atoms_at_its_end_e": -0.68, "reaction_energy_eV": {"r²SCAN+rVV10": -0.81, "rev-vdW-DF2": -0.14, "optB88-vdW": -0.25, "spread": "0.67 eV (83%)"}, "vibrations": "calculated", "log10_prefactor_per_second_at_250_C": 13.0, "notes_on_the_results": {"doubts": ["By r²SCAN+rVV10 at 250 °C its H could return within a second, so its rate holds only if that H is carried off."]}}, "other_reactions": [{"equation": "SiPh(OMe)₃ → SiPh(OMe)₂* + OMe*", "r²SCAN+rVV10": {"reaction_energy_eV": -0.8}, "notes_on_the_results": {"doubts": ["At 250 °C its product mostly falls back."]}}]}, "HfO₂": {"cell": "1.19 nm², 105 atoms before the gas, 1×1 k-points and 540 eV", "doubts": ["Some of these results are doubtful; see the notes after them."], "whole_molecule": {"held_by": "1 bond between its Si and the face's O, 1 bond between its O and the face's Hf and 1 hydrogen bond between its O and the face's H", "shortest_distances_Å": {"its Si to the face's O": 1.68, "its O to the face's Hf": 2.15, "its O to the face's H": 1.65}, "its_most_stretched_bond": "Si–O, by 17%", "bader_charge_of_the_bound_molecule_e": 0.08, "binding_energy_eV": {"r²SCAN+rVV10": -1.69, "rev-vdW-DF2": -1.35, "optB88-vdW": -1.63, "HSE06-D3(BJ)": -1.85, "ωB97M-V": -1.68, "spread": "0.50 eV (30%)"}, "vibrations": "calculated"}, "fastest_reaction_by_r²SCAN+rVV10_at_250_C": {"equation": "O–H* + SiPh(OMe)₃ → O–SiPh(OMe)₂* + MeOH", "doubts": ["Some of these results are doubtful; see the notes after them."], "sort": "exchange of its OMe with the face's O–H", "lengths_at_its_top_Å": {"O–H, parting": 1.21, "Si–O, parting": 1.86, "H–O, forming": 1.21, "Si–O, forming": 1.69}, "reaction_energy_with_the_by_product_in_the_gas_eV": {"r²SCAN+rVV10": -0.68, "rev-vdW-DF2": -0.49, "optB88-vdW": -0.74, "ωB97M-V": -0.73}, "desorption_barrier_of_the_by_product_eV": {"r²SCAN+rVV10": 0.66, "rev-vdW-DF2": 0.57, "optB88-vdW": 0.67, "HSE06-D3(BJ)": 0.62, "ωB97M-V": 0.65, "spread": "0.10 eV (15%)"}, "vibrations": "calculated", "log10_prefactor_per_second_at_250_C": 13.1, "notes_on_the_results": {"doubts": ["One of its bonds parts where no saddle was located, so its saddle is that of another stage."]}}, "other_reactions": [{"equation": "SiPh(OMe)₃ → SiPh(OMe)₂* + OMe*", "doubts": ["Some of these results are doubtful; see the notes after them."], "r²SCAN+rVV10": {"reaction_energy_eV": -1.69}, "notes_on_the_results": {"doubts": ["At 250 °C its product mostly falls back.", "Its path starts from a form in which a proton has moved. The bound molecule lies behind that too, so it counts in the rate from the gas, but not in the barrier from there. Another way might be lower."]}}], "notes_on_the_results": {"doubts": ["One of the face's protons moved to, or well towards, another atom under the bound molecule. The binding includes that, and no barrier to it was searched for."]}}}, "inhibitor_layers": {"Cu(111)": {"form": "a layer of SiC₉H₁₃O₃ from SiPh(OMe)₃, held by C–Cu and O–Cu bonds (SiPh(OMe)₃ → SiC₉H₁₃O₃* + ½ H₂)", "molecules_in_the_cell": 3, "molecules_per_nm2": 2.0, "height_Å": 6.5, "bonds_to_the_face": {"C–Cu": {"for_each_molecule": 2.0, "mean_Å": 2.15}, "O–Cu": {"for_each_molecule": 0.7, "mean_Å": 2.14}}, "share_of_the_face_hidden_from_above": 0.99, "widest_opening_from_above_Å": 0.5, "widest_opening_with_one_missing_Å": 3.1, "energy_of_adding_the_first_eV": {"r²SCAN+rVV10": -0.49, "rev-vdW-DF2": 0.03, "optB88-vdW": -0.14, "spread": "0.52 eV (106%)"}, "notes_on_the_results": {"doubts": ["By r²SCAN+rVV10 this form wouldn't be taken up in 100 s at 100 Pa and then stay for a second, between 100 and 300 °C, so the layer may not form.", "At 200 °C, with the inhibitor at 100 Pa and what it gives off at 0.1 Pa, this layer's free energy is about 1.2 eV a cell above that of the clean face, by r²SCAN+rVV10 and a lone molecule's thermal terms. So it would fill only with more of the inhibitor, or less of that gas."]}}, "HfO₂": {"form": "a layer of SiC₈H₁₁O₂ from SiPh(OMe)₃, held by Si–O and O–Hf bonds, in place of some of the face's H (SiPh(OMe)₃ + H* → SiC₈H₁₁O₂* + CH₄O)", "doubts": ["Some of these results are doubtful; see the notes after them."], "molecules_in_the_cell": 3, "molecules_per_nm2": 2.5, "height_Å": 5.6, "bonds_to_the_face": {"Si–O": {"for_each_molecule": 1.0, "mean_Å": 1.6}, "O–Hf": {"for_each_molecule": 0.7, "mean_Å": 2.44}}, "hydrogen_bonds": {"the face's O–H to its O": {"for_each_molecule": 0.3, "mean_Å": 1.89}}, "share_of_the_face_hidden_from_above": 0.97, "widest_opening_from_above_Å": 0.8, "widest_opening_with_one_missing_Å": 4.8, "face's_protons_left_in_the_cell": {"O–H": 5}, "energy_of_adding_the_first_eV": {"r²SCAN+rVV10": -1.24, "rev-vdW-DF2": -1.01, "optB88-vdW": -1.28, "HSE06-D3(BJ)": -1.45, "ωB97M-V": -1.36, "spread": "0.44 eV (35%)"}, "loss_by_heat": {"equation": "C₈H₁₁O₃Si* + H* → C₈H₁₂O₃Si", "doubts": ["Some of these results are doubtful; see the notes after them."], "top_eV": {"r²SCAN+rVV10": 1.23, "rev-vdW-DF2": 1.1, "optB88-vdW": 1.14, "HSE06-D3(BJ)": 1.13, "ωB97M-V": 1.26, "spread": "0.16 eV (13%)"}, "reaction_energy_with_the_by_product_in_the_gas_eV": {"r²SCAN+rVV10": 2.2, "rev-vdW-DF2": 1.86, "optB88-vdW": 2.36, "HSE06-D3(BJ)": 2.23, "ωB97M-V": 2.38, "spread": "0.52 eV (24%)"}, "vibrations": "calculated and estimated", "log10_rate_per_molecule_per_second": {"r²SCAN+rVV10": [-3.3, 1.2, 3.3], "rev-vdW-DF2": [0.1, 2.7, 4.4], "optB88-vdW": [-5.2, 0.0, 3.4], "HSE06-D3(BJ)": [-3.6, 1.2, 4.0], "ωB97M-V": [-5.5, -0.3, 2.8], "spread": [5.6, 3.0, 1.6]}, "notes_on_the_results": {"doubts": ["Its top has no imaginary vibration among the atoms that were moved, so it's very flat, or needs more of the face to move.", "The layer is crowded, in that its weakest molecule gains 0.6 eV less than a lone one in r²SCAN+rVV10. Any one molecule's loss can relieve that, so a fast loss may only thin the layer."]}}, "loss_by_H₂O": {"equation": "C₈H₁₁O₃Si* + H₂O → C₈H₁₂O₃Si + OH*", "doubts": ["Where a top has no imaginary vibration, its softest one is taken as the reaction's.", "Some of these results are doubtful; see the notes after them."], "top_eV": {"r²SCAN+rVV10": 0.28, "rev-vdW-DF2": 0.44, "optB88-vdW": 0.4, "HSE06-D3(BJ)": 0.5, "ωB97M-V": 0.42, "spread": "0.22 eV (79%)"}, "reaction_energy_with_the_by_product_in_the_gas_eV": {"r²SCAN+rVV10": 1.08, "rev-vdW-DF2": 0.81, "optB88-vdW": 1.2, "HSE06-D3(BJ)": 1.16, "ωB97M-V": 1.26, "spread": "0.45 eV (42%)"}, "vibrations": "calculated", "log10_rate_per_molecule_per_second": {"r²SCAN+rVV10": [-2.6, -1.9, -1.5], "rev-vdW-DF2": [-4.4, -3.4, -2.7], "optB88-vdW": [-4.0, -3.1, -2.5], "HSE06-D3(BJ)": [-5.2, -4.0, -3.2], "ωB97M-V": [-4.3, -3.3, -2.6], "spread": [2.6, 2.1, 1.7]}, "notes_on_the_results": {"doubts": ["A stretch of its way has no located saddle, and a higher one may lie there.", "Its top has no imaginary vibration among the atoms that were moved, so it's very flat, or needs more of the face to move.", "The layer is crowded, in that its weakest molecule gains 0.6 eV less than a lone one in r²SCAN+rVV10. Any one molecule's loss can relieve that, so a fast loss may only thin the layer."]}}, "notes_on_the_results": {"doubts": ["Its first molecule's energy is -1.24 eV in r²SCAN+rVV10, where the separate calculation of its reactions on the clean face gave -0.68, at another site or in another pose or cell."]}}}, "precursor_on_a_full_layer": {"Cu(111)": "It wasn't calculated, since this layer isn't shown to stay at any of these temperatures, by any of the methods.", "HfO₂": {"note": "These take the layer as given, though r²SCAN+rVV10 doesn't show it to stay at 250 or 350 °C.", "cell": "1.19 nm², with 168 atoms in the slab and its layer, 1×1 k-points and a cutoff of 540 eV", "not_searched": ["The products of an attack across the Si–O bond that anchors the inhibitor didn't keep their bonds as DFT relaxed them."], "whole_molecule": {"held_by": "bonding of its Hf to an inhibitor's O", "shortest_distances_Å": {"its Hf to an inhibitor's O": 2.3}, "height_of_its_Hf_above_the_undisturbed_layer's_highest_heavy_atom_Å": -0.4, "bader_charge_of_the_bound_molecule_e": -0.08, "binding_energy_eV": {"r²SCAN+rVV10": -0.99, "rev-vdW-DF2": -0.73, "optB88-vdW": -0.97, "HSE06-D3(BJ)": -1.05, "ωB97M-V": -1.17, "spread": "0.44 eV (44%)"}, "vibrations": "estimated", "desorption": {"log10_prefactor_per_second_at_250_C": 18.7, "log10_rate_constant_per_second": {"r²SCAN+rVV10": [7.3, 9.5, 11.0], "rev-vdW-DF2": [10.4, 12.0, 13.1], "optB88-vdW": [7.5, 9.7, 11.1], "HSE06-D3(BJ)": [6.6, 8.9, 10.5], "ωB97M-V": [5.2, 7.8, 9.5], "spread": [5.2, 3.6]}}}, "fastest_reaction_by_r²SCAN+rVV10_at_250_C": {"equation": "O–H* + HfCl₄ → O–HfCl₃* + HCl", "doubts": ["Some of these results are doubtful; see the notes after them."], "sort": "exchange of its Cl with the face's O–H", "lengths_at_its_top_Å": {"O–H, parting": 1.57, "H–Cl, forming": 1.37, "Hf–O, forming": 1.95}, "barrier_eV": {"r²SCAN+rVV10": 1.38, "rev-vdW-DF2": 1.37, "optB88-vdW": 1.34, "HSE06-D3(BJ)": 1.35, "ωB97M-V": 1.41, "spread": "0.07 eV (5%)"}, "top_eV": {"r²SCAN+rVV10": 0.39, "rev-vdW-DF2": 0.64, "optB88-vdW": 0.36, "HSE06-D3(BJ)": 0.3, "ωB97M-V": 0.24, "spread": "0.40 eV (103%)"}, "reaction_energy_with_the_by_product_in_the_gas_eV": {"r²SCAN+rVV10": 0.29, "rev-vdW-DF2": 0.52, "optB88-vdW": 0.32, "HSE06-D3(BJ)": 0.18, "ωB97M-V": 0.02, "spread": "0.50 eV (172%)"}, "vibrations": "calculated and from the clean face and estimated", "log10_prefactor_per_second_at_250_C": 13.1, "notes_on_the_results": {"doubts": ["Its saddle wasn't followed down to the reactants and the products.", "Other bonds changed too, or an inhibitor was pushed up, and the energies include that."]}}, "log10_rate_of_the_fastest_reaction_per_site_per_second": {"r²SCAN+rVV10": [-6.4, -5.5, -4.9], "rev-vdW-DF2": [-9.3, -7.9, -6.9], "optB88-vdW": [-6.1, -5.3, -4.7], "HSE06-D3(BJ)": [-5.3, -4.6], "ωB97M-V": [-4.7, -4.1, -3.7]}, "other_reactions": [{"equation": "HfCl₄ → HfCl₃* + Cl*", "doubts": ["Some of these results are doubtful; see the notes after them."], "r²SCAN+rVV10": {"top_eV": 0.94, "reaction_energy_eV": 0.46}, "notes_on_the_results": {"doubts": ["At 250 °C its product mostly falls back.", "Its saddle wasn't followed down to the reactants and the products.", "Other bonds changed too, or an inhibitor was pushed up, and the energies include that."]}}]}}, "precursor_on_a_layer_with_one_molecule_missing": {"Cu(111)": "It wasn't calculated, since this layer isn't shown to stay at any of these temperatures, by any of the methods.", "HfO₂": {"note": "These take the layer as given, though r²SCAN+rVV10 doesn't show it to stay at 250 or 350 °C.", "cell": "1.19 nm², with 147 atoms in the slab and its layer, 1×1 k-points and a cutoff of 540 eV", "doubts": ["Some of these results are doubtful; see the notes after them."], "not_searched": ["The products of scission of its Hf–Cl bond didn't keep their bonds as DFT relaxed them.", "The products of an attack across the Si–O bond that anchors the inhibitor didn't keep their bonds as DFT relaxed them."], "whole_molecule": {"held_by": "bonding of its Hf to the face's O, bonding of its Cl to the face's Hf and hydrogen bonding of its Cl to the face's H", "shortest_distances_Å": {"its Cl to the face's Hf": 2.59, "its Hf to the face's O": 2.06}, "height_of_its_Hf_above_the_undisturbed_layer's_highest_heavy_atom_Å": -4.3, "bader_charge_of_the_bound_molecule_e": -0.16, "binding_energy_eV": {"r²SCAN+rVV10": -2.51, "rev-vdW-DF2": -2.1, "optB88-vdW": -2.47, "HSE06-D3(BJ)": -2.6, "ωB97M-V": -2.8, "spread": "0.70 eV (28%)"}, "vibrations": "estimated", "desorption": {"log10_prefactor_per_second_at_250_C": 18.3, "log10_rate_constant_per_second": {"r²SCAN+rVV10": [-11.8, -6.0, -2.1], "rev-vdW-DF2": [-7.0, -2.2, 1.1], "optB88-vdW": [-11.4, -5.7, -1.8], "HSE06-D3(BJ)": [-12.9, -7.0, -2.9], "ωB97M-V": [-15.3, -8.9, -4.5], "spread": [8.3, 6.7, 5.6]}}}, "fastest_reaction_by_r²SCAN+rVV10_at_250_C": {"equation": "O–H* + HfCl₄ → O–HfCl₃* + HCl", "doubts": ["Some of these results are doubtful; see the notes after them."], "sort": "exchange of its Cl with the face's O–H", "lengths_at_its_top_Å": {"O–H, parting": 1.45, "H–Cl, forming": 1.42, "Hf–O, forming": 2.18}, "barrier_eV": {"r²SCAN+rVV10": 1.72, "rev-vdW-DF2": 1.63, "optB88-vdW": 1.74, "HSE06-D3(BJ)": 1.77, "ωB97M-V": 1.88, "spread": "0.25 eV (15%)"}, "top_eV": {"r²SCAN+rVV10": -0.79, "rev-vdW-DF2": -0.48, "optB88-vdW": -0.73, "HSE06-D3(BJ)": -0.84, "ωB97M-V": -0.92, "spread": "0.44 eV (56%)"}, "reaction_energy_with_the_by_product_in_the_gas_eV": {"r²SCAN+rVV10": -1.37, "rev-vdW-DF2": -1.05, "optB88-vdW": -1.26, "HSE06-D3(BJ)": -1.49, "ωB97M-V": -1.59, "spread": "0.54 eV (39%)"}, "desorption_barrier_of_the_by_product_eV": {"r²SCAN+rVV10": 0.48, "rev-vdW-DF2": 0.4, "optB88-vdW": 0.48, "HSE06-D3(BJ)": 0.44, "ωB97M-V": 0.4, "spread": "0.08 eV (17%)"}, "vibrations": "calculated and from the clean face and estimated", "log10_prefactor_per_second_at_250_C": 13.1, "notes_on_the_results": {"doubts": ["The search met a form of the layer that lies 0.17 eV below the one that it was given, and its energies count from that.", "Other bonds changed too, or an inhibitor was pushed up, and the energies include that."]}}, "log10_rate_of_the_fastest_reaction_per_site_per_second": {"r²SCAN+rVV10": [-7.2, -3.4, -0.7], "rev-vdW-DF2": [-6.1, -2.5, 0.0], "optB88-vdW": [-7.5, -3.5, -0.9], "HSE06-D3(BJ)": [-7.8, -3.8, -1.1], "ωB97M-V": [-9.2, -4.9, -2.0], "spread": [3.1, 2.4, 2.0]}, "notes_on_the_results": {"doubts": ["A proton of the surface has already moved in the bound state, from which no path was searched, so a barrier from it is an upper limit, and a rate that waits on it a lower one.", "The search met a form of the layer that lies 0.17 eV below the one that it was given, and its energies count from that.", "Other bonds changed too, or an inhibitor was pushed up, and the energies include that."]}}}, "comparison": {"about": "These are calculated steps on ideal slabs, and no forecast of whether or where a film grows, even where the methods agree. A rule that we built on such steps called 22 of 50 published cases of selective deposition rightly (44%), where always saying “no selectivity” gets 25. What follows comes from the same states as the rates above. The precursor's uptake is how often an empty site gains it for at least a second. Where the bound molecule stays that long, every collision is assumed to count, less any that a calculated saddle before that state turns back. Otherwise it's the collisions times the chance of its likeliest reaction that leaves its central atom there. It has a range where a product can fall back or carry that atom off, or where the whole molecule, if it ignored its neighbours, would fill most sites but leaves within a second, as the further step that uses that state up takes a second or no time. Where r²SCAN+rVV10 has a by-product leave within that second, its calculated exit is the further step, and gives no range. By our own criterion the inhibitor stays where a lone molecule takes the layer's form within 100 s at 100 Pa, and then can't return to the gas within a second. A form that loses an H to a metal, or an acidic one to a bare metallic nitride's N or a metal's adsorbed O (whose hop to the metal is assumed), stays instead unless it's over 0.2 eV uphill in free energy, with that H adsorbed or gone as H₂ at 0.1 Pa, and always where we lack the H's energy. The layer is then taken to be complete, unless heat removes one of its molecules, or takes one over the top of a scission on a metal (other than a β hydrogen's), within a second, which may only thin it, and the precursor then has no rate. Nor has it where a form that wouldn't last crosses such a top, or loses one of two fragments other than H, sooner than it returns to the gas. Otherwise, where no form stays the surface is taken to be clean, though a few molecules may still break there, and where only another form does, whose layer wasn't calculated, the precursor has no rate. A layer is full by our own cut-off on what a further molecule gains, and a missing molecule's site is as it was before the inhibitor came. Further bonds, cross-links and reactions of a molecule's leftover ligands are left out, and only a few sorts of loss were searched. A form that has given off a by-product is assumed not to return, though on a hydroxylated oxide it might, by taking a neighbouring OH's proton.", "the_inhibitor's_fate": {"Cu(111)": {"r²SCAN+rVV10": ["doesn't stay", "doesn't stay", "doesn't stay"], "rev-vdW-DF2": ["doesn't stay", "doesn't stay", "doesn't stay"], "optB88-vdW": ["doesn't stay", "doesn't stay", "doesn't stay"]}, "HfO₂": {"r²SCAN+rVV10": ["stays", "thins or decomposes", "thins or decomposes"], "rev-vdW-DF2": ["thins or decomposes", "thins or decomposes", "thins or decomposes"], "optB88-vdW": ["stays", "stays", "thins or decomposes"], "HSE06-D3(BJ)": ["stays", "thins or decomposes", "thins or decomposes"], "ωB97M-V": ["stays", "stays", "thins or decomposes"]}}, "log10_of_the_precursor's_uptake_on_Cu(111)_over_that_on_HfO₂": {"without the inhibitor": {"r²SCAN+rVV10": ["-3.0 to 0.0", "-5.5 to 0.0", "-7.2 to 0.0"], "rev-vdW-DF2": ["-8.8 to 0.0", "-10.2 to 0.0", "-11.1 to -0.1"], "optB88-vdW": ["-8.1 to 0.0", "-9.6 to 0.0", "-10.6 to 0.0"], "spread": [5.8, 4.7, 3.9]}}, "at_250_C": {"the inhibitor": "By r²SCAN+rVV10, on Cu(111) the inhibitor doesn't stay, and on HfO₂ it thins or decomposes. On HfO₂ heat removes a better-held molecule of the layer in very roughly 10^-1 s (C₈H₁₁O₃Si* + H* → C₈H₁₂O₃Si, +2.2 eV), which may only thin it, as it's crowded. What that leaves can differ from the calculated gap. On HfO₂ H₂O removes a better-held molecule of the layer in very roughly 10^2 s (C₈H₁₁O₃Si* + H₂O → C₈H₁₂O₃Si + OH*, +1.1 eV), which may only thin it, as it's crowded. What that leaves can differ from the calculated gap. By optB88-vdW and ωB97M-V, on HfO₂ it stays.", "without the inhibitor": "By r²SCAN+rVV10, on Cu(111) the precursor is taken up by reacting (HfCl₄ → HfCl₃* + Cl*), at about 10^-1 s⁻¹, or at about 10^4 s⁻¹ if that product, which can fall back, is used up at once. On HfO₂ the precursor binds by 2.8 eV and stays, and is assumed to be taken up at every collision, which is an upper limit, as any barrier on its way in is left out. Its calculated uptake is left undecided between the two by all 3 methods."}}, "run_times": {"about": "Measured hours of all the calculations that this pair draws on, most of which other records share. A card is a GPU.", "programs": ["dft", "dft", "PET-MAD-S 1.6.0", "simple-dftd3 1.7"], "r²SCAN+rVV10": {"core_hours": 2168.98}, "rev-vdW-DF2": {"core_hours": 129.87}, "optB88-vdW": {"core_hours": 99.52}, "HSE06-D3(BJ)": {"core_hours": 184.14, "card_hours": 0.06}, "ωB97M-V": {"core_hours": 630.95, "card_hours": 0.17}, "searches, and other runs": {"core_hours": 853.41, "card_hours": 0.28}}}